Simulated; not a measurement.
{"formula": "La2YPd4Ge3", "space_group": "P-4m2", "property": "relaxed structure and formation energy", "method": {"name": "r²SCAN", "program": "dft", "known_error": "On alloys and other crystals with few anions or none in our tests, it missed measured formation enthalpies by 0.05 eV per atom and volumes by 1.5% on average. Its competing phases and elements may have used any of our builds. Put on one zero, their energies agreed within 0.13 meV per atom in nine of ten, but about one magnetic run in fifty ended in another state."}, "notes": ["A learned potential took the relaxation's first steps, and DFT finished it. No distortion of lower symmetry was looked for, except any that an order of spins or orbitals brings, so the crystal may be unstable against one.", "The hull is built from a list of measured and predicted phases of these elements, in the same method. Most of those were relaxed by a learned potential and then loosely by DFT, which in a few left the potential's cell as it was.", "In our tests the cohesive energies of 22 transition metals missed by 0.4 eV per atom on average, and a compound carries its elements' errors in proportion.", "The states at the Fermi level are averaged over about 0.1 eV.", "A label such as Pd1 counts that element's sites, in the structure's order.", "Our list of phases has no other structure of this formula, so none was compared."], "values": {"formation_energy_eV_per_atom": -0.903, "energy_above_hull_meV_per_atom": 85, "cohesive_energy_eV_per_atom": 4.91, "band_gap_eV": 0.0, "states_at_fermi_level_per_eV_per_atom": 0.75, "unenhanced_sommerfeld_coefficient_mJ_per_K2_per_mol_of_atoms": 1.76, "density_g_per_cm3": 8.03, "volume_Å3_per_atom": 20.89, "magnetic_order": "none", "dimensions_of_bonding": 3, "is_polar": false, "nearest_neighbours_Å": {"Pd–Ge": 2.49, "Y–Pd": 2.8, "La–Ge": 3.26}, "neighbours": {"La": "7 Ge (4 at 3.26, 2 at 3.79 and 1 at 3.89 Å), 8 Pd at 3.32 Å and 2 Y at 3.79 Å", "Y": "4 Pd at 2.80 Å, 4 Ge at 3.04 Å and 4 La at 3.79 Å", "Pd1 and Pd2": "4 Ge at 2.55 Å, 4 Pd at 3.04 Å and 4 La at 3.32 Å", "Pd3": "3 Ge (1 at 2.49 and 2 at 2.80 Å), 2 Y at 2.80 Å and 4 La at 3.32 Å", "Ge1": "4 Pd at 2.80 Å, 4 Y at 3.04 Å and 4 La at 3.79 Å", "Ge2": "5 Pd (1 at 2.49 and 4 at 2.55 Å) and 4 La at 3.26 Å [1 more La at 3.89 Å]"}, "lowest_mixture_of_other_formulas": [{"formula": "La3Pd4Ge4", "space_group": "Immm", "share_of_atoms": 0.367, "formation_energy_eV_per_atom": -0.966, "structure_is_from": "the Materials Project"}, {"formula": "LaPdGe", "space_group": "Pnma", "share_of_atoms": 0.3, "formation_energy_eV_per_atom": -1.019, "structure_is_by_analogy": true}, {"formula": "YPdGe", "space_group": "Pmmn", "share_of_atoms": 0.2, "formation_energy_eV_per_atom": -1.053, "structure_is_by_analogy": true}, {"formula": "YPd3", "space_group": "Pm-3m", "share_of_atoms": 0.133, "formation_energy_eV_per_atom": -0.883, "structure_is_from": "the Materials Project"}], "energy_above_that_mixture_meV_per_atom": 85}, "structure": {"cell": {"a": 4.304, "c": 11.281}, "sites": [["La", "2g", 0, 0.5, 0.276], ["Y", "1a", 0, 0, 0], ["Pd", "1c", 0.5, 0.5, 0.5], ["Pd", "1d", 0, 0, 0.5], ["Pd", "2g", 0, 0.5, 0.8419], ["Ge", "1b", 0.5, 0.5, 0], ["Ge", "2g", 0, 0.5, 0.6209]], "relaxed_in": "r²SCAN", "before_relaxation": {"source": "a calculated one from the Alexandria database", "space_group": "P-4m2", "cell": {"a": 4.337, "c": 11.299}, "sites": [["La", "2g", 0, 0.5, 0.2763], ["Y", "1a", 0, 0, 0], ["Pd", "1c", 0.5, 0.5, 0.5], ["Pd", "1d", 0, 0, 0.5], ["Pd", "2g", 0, 0.5, 0.8415], ["Ge", "1b", 0.5, 0.5, 0], ["Ge", "2g", 0, 0.5, 0.6197]]}}, "notes_on_the_results": {"notes": ["The formation energy is relative to double hcp La, hcp Y (ferromagnetic in r²SCAN, unlike the real metal; the moments lower that metal by about 40 meV per Y atom), fcc Pd (ferromagnetic in r²SCAN, unlike the real metal; the moments lower that metal by about 10 meV per Pd atom) and diamond Ge.", "No lower state came from starting with parallel or opposed spins."]}, "run_times": {"relaxation_and_ground_state": ["The learned potential PET-MAD, first guess at the structure, which DFT may not use (10 atoms): 15 s on 4 vCPUs (Intel Xeon).", "r²SCAN single point, 9 runs: from 28 s (10 atoms, 50 k-points, spin-polarised) to 1.8 min (10 atoms, 144 k-points, spin-polarised, light settings) on 4 vCPUs (Intel Xeon), summing to 7.9 min.", "r²SCAN single point, 2 runs (20 atoms, 72 k-points, spin-polarised, light settings): 26 to 42 s each on 16 vCPUs (Intel Xeon).", "r²SCAN relaxation, 2 runs (10 atoms, 6 steps): 13 s (196 k-points) and 14 s (384 k-points) on 16 vCPUs (AMD EPYC).", "r²SCAN single point with band energies (10 atoms, 256 k-points, bands at 121 k-points): 24 s on 16 vCPUs (Intel Xeon).", "Together these used 64 vCPU-minutes."]}}